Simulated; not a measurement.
{"formula": "ZnGeP2", "space_group": "I-42d", "property": "Bader charges", "method": {"name": "r²SCAN, with Bader's analysis of the density", "program": "our DFT code", "known_error": "In our tests on over 100 crystals, our DFT code's and VASP's mean charges of an element differed by 0.01 e in the median, and by about 0.3 e at most, in perchlorates, where our DFT code's match a calculation with all the electrons."}, "notes": ["A Bader charge is not an oxidation state: in a salt it's usually smaller, and in an alloy it also counts how the atoms share the space.", "Our own script averages the atoms' charges, and gives any maximum of the density on a bond between two like atoms of a non-metal or metalloid to those atoms.", "The remaining notes are on the crystal's structure and ground state.", "The gap in r²SCAN is typically 20 to 30% too narrow, by our tests."], "caution": "The crystal's structure or ground state is in some doubt; see the notes after the results.", "structure": {"cell": {"a": 5.447, "c": 10.73}, "sites": [["Zn", "4a", 0, 0, 0], ["Ge", "4b", 0, 0, 0.5], ["P", "8d", 0.2542, 0.25, 0.125]], "relaxed_in": "r²SCAN", "starting_structure": "a measured one from the Crystallography Open Database"}, "values": {"mean_charges_e": {"Zn": 0.66, "Ge": 0.77, "P": -0.71}, "mean_basin_volumes_Å3": {"Zn": 14.4, "Ge": 16.6, "P": 24.3}}, "ground_state": {"method": "r²SCAN", "program": "our DFT code", "energy_above_hull_meV_per_atom": 0, "magnetic_order": "none"}, "notes_on_the_results": {"notes": ["The remaining notes are on the crystal's structure and ground state.", "Learned potentials relaxed some other structures of this formula and put them higher, and DFT didn't calculate them, so one may still be lower."]}, "run_times": {"this_property": ["Our DFT code, r²SCAN single point with Bader charges (8 atoms, 245 k-points): 22 s on 4 vCPUs (Intel Xeon)."]}}